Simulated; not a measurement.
{"formula": "HgBeSe2", "space_group": "I-42d", "property": "Seebeck coefficient against doping and temperature", "of": {"carriers": "holes"}, "method": {"name": "Boltzmann equation at a constant relaxation time, on r²SCAN's bands with spin–orbit coupling", "program": "The DFT code and BoltzTraP2 26.3.1", "known_error": "In our only tests with gaps over 1 eV in r²SCAN, on three oxides and TiCoSb, whose gaps reach 2.2 eV, it fell short of all 14 measured coefficients, typically by a third."}, "notes": ["BoltzTraP2 interpolated the bands from 166 k-points that symmetry leaves distinct, and misses further points near the edges by about 1 meV.", "Each mass is that of one parabolic band with as many holes and the same conductivity or Seebeck coefficient.", "The values without an axis are for grains of all orientations side by side.", "While one sign of carrier conducts, the coefficient depends on how the relaxation time changes with energy, and not on its length. The second set of values has scattering in proportion to the density of states, which in doped crystals missed measurements by more, nearly always falling short, and sometimes had the wrong sign.", "Doping only moves the Fermi level in the static crystal's bands, which is crude at 10²¹ per cm³. Phonon drag and polarons are left out, and whether the crystal can be so doped or so heated isn't calculated.", "The remaining notes are on the crystal's structure and ground state.", "The gap in r²SCAN is typically 20 to 30% too narrow, by our tests."], "caution": "Some of these results are doubtful; see the notes after them.", "structure": {"cell": {"a": 5.743, "c": 10.849}, "sites": [["Hg", "4a", 0, 0, 0], ["Be", "4b", 0, 0, 0.5], ["Se", "8d", 0.3128, 0.25, 0.125]], "relaxed_in": "r²SCAN", "starting_structure": "a calculated one from the Alexandria database"}, "values": {"net_doping_per_cm3": [1e+18, 1e+19, 1e+20, 1e+21], "seebeck_coefficient_microvolt_per_K": {"300 K": [476, 287, 137, 51], "600 K": [609, 413, 230, 98], "900 K": [684, 487, 295, 136]}, "seebeck_coefficient_with_scattering_by_density_of_states_microvolt_per_K": {"300 K": [374, 190, 66, 9], "600 K": [501, 306, 135, 25], "900 K": [562, 380, 193, 50]}, "seebeck_coefficient_by_axis_microvolt_per_K": {"a": {"300 K": [489, 298, 139, 50], "600 K": [612, 415, 230, 97], "900 K": [683, 486, 294, 135]}, "c": {"300 K": [455, 269, 133, 54], "600 K": [605, 409, 231, 100], "900 K": [684, 488, 297, 137]}}, "conductivity_over_relaxation_time_1e18_per_ohm_m_s": {"300 K": [0.042, 0.41, 3.7, 28], "600 K": [0.035, 0.35, 3.4, 26], "900 K": [0.03, 0.3, 2.9, 24]}, "conductivity_over_relaxation_time_by_axis_1e18_per_ohm_m_s": {"a": {"300 K": [0.039, 0.39, 3.8, 28], "600 K": [0.035, 0.35, 3.4, 26], "900 K": [0.03, 0.3, 2.9, 23]}, "c": {"300 K": [0.047, 0.44, 3.6, 29], "600 K": [0.036, 0.36, 3.3, 27], "900 K": [0.03, 0.3, 2.9, 24]}}, "undoped_seebeck_coefficient_microvolt_per_K": {"900 K": -474}, "undoped_seebeck_coefficient_with_scattering_by_density_of_states_microvolt_per_K": {"900 K": -718}, "undoped_seebeck_coefficient_by_axis_microvolt_per_K": {"a": {"900 K": -500}, "c": {"900 K": -408}}, "undoped_conductivity_over_relaxation_time_1e18_per_ohm_m_s": {"900 K": 0.0016}, "undoped_conductivity_over_relaxation_time_by_axis_1e18_per_ohm_m_s": {"a": {"900 K": 0.0018}, "c": {"900 K": 0.0014}}, "undoped_carriers_of_each_sign_per_cm3": {"900 K": 9600000000000000.0}, "fermi_level_below_the_valence_band_top_eV": {"300 K": [-0.07, -0.01, 0.08, 0.26], "600 K": [-0.22, -0.1, 0.04, 0.24], "900 K": [-0.4, -0.22, -0.03, 0.21]}, "conductivity_mass_in_electron_masses": {"300 K": [0.68, 0.69, 0.75, 1.0], "600 K": [0.8, 0.8, 0.84, 1.1], "900 K": [0.94, 0.95, 0.98, 1.2]}, "seebeck_mass_in_electron_masses": {"300 K": [0.87, 0.92, 1.2, 1.7], "600 K": [1.2, 1.2, 1.3, 1.8], "900 K": [1.5, 1.5, 1.5, 1.8]}, "highest_power_factor_over_relaxation_time_1e10_W_per_m_K2_s": {"300 K": 7.7, "600 K": 25, "900 K": 43}, "doping_at_that_power_factor_per_cm3": {"300 K": 3e+20, "600 K": 8e+20, "900 K": 9e+20}, "seebeck_coefficient_at_that_power_factor_microvolt_per_K": {"300 K": 89, "600 K": 108, "900 K": 142}, "with_a_coefficient_of_at_least_100_microvolt_per_K": {"highest_power_factor_over_relaxation_time_1e10_W_per_m_K2_s": {"300 K": 7.7}, "doping_at_that_power_factor_per_cm3": {"300 K": 2e+20}, "seebeck_coefficient_at_that_power_factor_microvolt_per_K": {"300 K": 100}}, "gap_of_these_bands_eV": 1.29}, "ground_state": {"method": "r²SCAN", "program": "dft", "energy_above_hull_meV_per_atom": 30, "magnetic_order": "none"}, "notes_on_the_results": {"notes": ["The bands have a gap of 1.29 eV, against a gap of 1.37 eV without spin–orbit coupling.", "Within 0.3 eV of their top, the valence bands have maxima at Γ (one valley) and at Γ (one valley, 0.08 eV lower).", "At 900 K and light doping, the undoped crystal's own electrons and holes shrink the second set's values, which then hang on the gap.", "The undoped values hang on the gap, and the coefficient above all on the assumption that electrons and holes have the same relaxation time. At 900 K they hold only for a perfect crystal, since a real one's defects can outnumber so few carriers. At 300 and 600 K the gap is too wide for the sums to give them.", "The highest power factor is sought among the dopings of 10¹⁷ to 10²¹ per cm³ that give the coefficient the carriers' own sign, and leave the Fermi level within 0.5 eV of the gap. At 300 K its coefficient is under 100 μV/K in size, so the carriers' own conduction of heat would leave a poor thermoelectric."]}, "run_times": {"this_property": ["r²SCAN+SOC single point with band energies, 3 runs (8 atoms, 75 k-points): from 16 s (bands at 30 k-points) to 57 s (bands at 79 k-points) on 16 vCPUs (Intel Xeon), summing to 98 s.", "r²SCAN+SOC single point with band energies (8 atoms, 75 k-points, bands at 7 k-points): 41 s on 4 vCPUs (Intel Xeon).", "BoltzTraP2, band interpolation and Boltzmann transport (8 atoms, 12 bands, 166 irreducible k-points): 9 s on 4 vCPUs (AMD EPYC).", "BoltzTraP2, band interpolation and search for valleys (8 atoms, 12 bands, 166 irreducible k-points): 7 s on 4 vCPUs (AMD EPYC).", "Together these used 30 vCPU-minutes."]}}